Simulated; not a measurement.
{"formula": "Rb2ZrF6", "space_group": "Cmcm", "property": "refractive index and optical absorption", "method": {"name": "r²SCAN by independent particles, moved to HSE06's gap, without excitons, local fields, phonons or spin–orbit coupling", "program": "dft", "known_error": "In our tests on 54 crystals with direct gaps over 1.2 eV, it missed the refractive index measured below the gap by 3% on average, while Abbe numbers were about a quarter too high, and absorption near the edge was often only half the measured."}, "notes": ["The onsets rest on HSE06's gap, which is too narrow in such halides, and leave out excitons, which lower a real edge and so take back part of that error. In our tests on five, that gap lay from 1.5 eV under the measured edge of absorption to 0.3 above it.", "The remaining notes are on the crystal's structure and ground state.", "The gap of a halide in r²SCAN is typically 25 to 35% too narrow, by our tests."], "caution": "Some of these results are doubtful; see the notes after them.", "values": {"refractive_index_at_long_wavelengths": 1.51, "electronic_permittivity": 2.29, "refractive_index_at_589_nm": 1.52, "refractive_index_at_589_nm_by_polarisation": {"along a": 1.53, "along b": 1.52, "along c": 1.51}, "birefringence_at_long_wavelengths": 0.019, "birefringence_at_589_nm": 0.02, "abbe_number": 90, "onset_of_direct_absorption_at_1_per_μm_eV": 8.27, "onset_above_band_gap_eV": 0.11, "onset_of_direct_absorption_at_10_per_μm_eV": 8.96, "direct_absorption_at_589_nm_per_μm": 0, "efficiency_of_an_ideal_solar_cell_0.5_μm_thick_by_direct_absorption_percent": 0.0}, "structure": {"cell": {"a": 6.787, "b": 11.958, "c": 7.006}, "sites": [["Rb", "8f", 0, 0.1556, 0.0007], ["Zr", "4c", 0, 0.451, 0.25], ["F", "8f", 0, 0.4042, 0.5452], ["F", "8g", 0.1833, 0.3097, 0.25], ["F", "8g", 0.2164, 0.0092, 0.25]], "relaxed_in": "r²SCAN", "starting_structure": "a guess, made by putting other elements into another crystal's structure, and relaxing or resizing it with learned potentials"}, "ground_state": {"method": "r²SCAN", "program": "dft", "energy_above_hull_meV_per_atom": 0, "magnetic_order": "none"}, "notes_on_the_results": {"notes": ["Every transition is moved up by 1.57 eV, which makes the least direct gap 8.16 eV, as in HSE06. That is also its band gap.", "The transition across r²SCAN's least direct gap, at Γ, is forbidden or nearly so: its Kane energy 2|p|²/m is under 0.01 eV. The first transition at that point whose mean Kane energy is 1 eV or more lies 1.91 eV higher.", "Some polarisation reaches 1 per μm at 8.24 eV, but from 8.41 to 8.61 eV none does, and only at 8.66 eV do they all. By axis, it is first reached at 8.61 eV along a, 8.66 eV along b and 8.24 eV along c. In between, the strongest absorption falls back to 0.15 per μm, at 8.58 eV.", "Up to 15 eV, the mean ε₂, smoothed by 0.1 eV, has peaks of 1.3 at 9.7 eV, 4.0 at 11.7 eV and 2.7 at 12.5 eV.", "A weaker band lies below the main absorption, and the onset at 1 per μm may be either's."]}, "run_times": {"this_property": ["HSE06 single point with band energies (18 atoms, 3×3×3 k-mesh, bands at 7 k-points): 22 s on 16 vCPUs (Intel Xeon).", "r²SCAN single point with independent-particle optics (18 atoms, 72 k-points, 36-point k-mesh for the optics, 150 bands, k·p interpolation between the k-points): 2.5 min on 4 vCPUs (Intel Xeon).", "r²SCAN single point with independent-particle optics (18 atoms, 72 k-points, 1 k-point for the optics, 54 empty bands): 31 s on 4 vCPUs (Intel Xeon).", "Together these used 18 vCPU-minutes."]}}